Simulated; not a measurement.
{"formula": "Ti3GeC", "space_group": "Cmcm", "property": "relaxed structure and formation energy", "method": {"name": "r²SCAN", "program": "dft", "known_error": "On alloys and other crystals with few anions or none in our tests, it missed measured formation enthalpies by 0.05 eV per atom and volumes by 1.5% on average. Its competing phases and elements may have used one too. Put on one zero, their energies agreed within 0.13 meV per atom in nine of ten, but about one magnetic run in fifty ended in another state."}, "notes": ["A learned potential took the relaxation's first steps, and DFT finished it. No distortion of lower symmetry was looked for, except any that an order of spins or orbitals brings, so the crystal may be unstable against one.", "The hull is built from a list of measured and predicted phases of these elements, in the same method. Most of those were relaxed by a learned potential and then loosely by DFT, which in a few left the potential's cell as it was.", "In our tests the cohesive energies of 22 transition metals missed by 0.4 eV per atom on average, and a compound carries its elements' errors in proportion.", "The states at the Fermi level are averaged over about 0.1 eV.", "A label such as Ti1 counts that element's sites, in the structure's order.", "The formation energy is relative to ω-Ti (lower in r²SCAN than its usual form), diamond Ge and graphite."], "structure": {"cell": {"a": 3.187, "b": 10.52, "c": 8.26}, "sites": [["Ti", "4c", 0, 0.0466, 0.25], ["Ti", "8f", 0, 0.3718, 0.0457], ["Ge", "4c", 0, 0.7484, 0.25], ["C", "4a", 0, 0, 0]], "relaxed_in": "r²SCAN", "before_relaxation": {"source": "a calculated one from the Alexandria database", "space_group": "Cmcm", "cell": {"a": 3.19, "b": 10.574, "c": 8.307}, "sites": [["Ti", "4c", 0, 0.0454, 0.25], ["Ti", "8f", 0, 0.3717, 0.0449], ["Ge", "4c", 0, 0.7485, 0.25], ["C", "4a", 0, 0, 0]]}}, "values": {"formation_energy_eV_per_atom": -0.861, "energy_above_hull_meV_per_atom": 0, "cohesive_energy_eV_per_atom": 5.97, "band_gap_eV": 0.0, "states_at_fermi_level_per_eV_per_atom": 0.61, "unenhanced_sommerfeld_coefficient_mJ_per_K2_per_mol_of_atoms": 1.43, "density_g_per_cm3": 5.47, "volume_Å3_per_atom": 13.85, "magnetic_order": "none", "dimensions_of_bonding": 3, "is_polar": false, "nearest_neighbours_Å": {"Ti–C": 2.12, "Ti–Ge": 2.65}, "neighbours": {"Ti1": "2 C at 2.12 Å (153° apart), 3 Ge (2 at 2.65 and 1 at 3.14 Å) and 10 Ti (4 at 2.96, 4 at 3.04 and 2 at 3.19 Å)", "Ti2": "2 C at 2.12 Å (97° apart), 3 Ge (2 at 2.66 and 1 at 2.75 Å) and 10 Ti at 2.80 to 3.37 Å", "Ge": "9 Ti (8 at 2.65 to 2.75 and 1 at 3.14 Å)", "C": "6 Ti at 2.12 Å [CTi₆ octahedron, angles 83 to 97°]"}, "shortest_distances_of_other_pairs_Å": {"Ge–Ge": 3.19}, "lowest_mixture_of_other_formulas": [{"formula": "Ti3C2", "space_group": "Fddd", "share_of_atoms": 0.444, "formation_energy_eV_per_atom": -0.903, "structure_is_from": "Alexandria"}, {"formula": "Ti10Ge6C", "space_group": "P-31m", "share_of_atoms": 0.378, "formation_energy_eV_per_atom": -0.83, "structure_is_by_analogy": true}, {"formula": "Ti5Ge3", "space_group": "P6_3/mcm", "share_of_atoms": 0.178, "formation_energy_eV_per_atom": -0.75, "structure_is_from": "the Materials Project"}], "energy_above_that_mixture_meV_per_atom": -13}, "notes_on_the_results": {"notes": ["Another structure of this formula, one built by analogy with a form of Ce₃GeC, in space group Pnma, lies 1 meV per atom below the crystal, which counts as a tie, and has nearly the same volume.", "The relaxed crystal is itself among the listed phases, one from Alexandria.", "No lower state came from starting with parallel or opposed spins."]}, "run_times": {"relaxation_and_ground_state": ["The learned potential PET-MAD, first guess at the structure, which DFT may not use (10 atoms): 10 s on 4 vCPUs (Intel Xeon).", "r²SCAN single point, 9 runs (10 atoms): from 13 s (288 k-points, light settings) to 37 s (288 k-points, spin-polarised, light settings) on 4 vCPUs (AMD EPYC), summing to 3.6 min.", "r²SCAN single point, 3 runs (spin-polarised, light settings): from 10 s (20 atoms, 144 k-points) to 15 s (10 atoms, 288 k-points) on 16 vCPUs (AMD EPYC), summing to 35 s.", "r²SCAN relaxation (10 atoms, 288 k-points, 6 steps): 12 s on 16 vCPUs (AMD EPYC).", "r²SCAN single point with band energies (10 atoms, 320 k-points, bands at 286 k-points): 16 s on 16 vCPUs (AMD EPYC).", "Together these used 32 vCPU-minutes."]}}